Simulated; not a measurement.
{"material": "amorphous Sc₃₇Al₃₆Hf₂₇ oxide", "family": "amorphous high-κ oxides", "design": {"base": "Hf", "second": "Sc", "second_percent": 37, "third": "Al", "third_percent": 36, "fourth": null, "fourth_percent": 0, "nitrogen": 0}, "nominal_atomic_percent": {"Al": 13.66, "Hf": 10.25, "O": 62.05, "Sc": 14.04}, "method": "One cell of this glass, which learned potentials quenched from the melt and DFT then relaxed. One cell's values scatter about the glass's. Springs kept the hot anions from pairing. So fast a quench leaves more disorder than a real glass has, and the composition may really crystallise or unmix. VASP then calculated the cells in r²SCAN+rVV10 at one k-point, without spin. A cell counts as relaxed if no force is over 0.15 eV/Å. A learned potential proposes how the ions follow a strain or a field, and directions in which it slides are pinned. That can leave one cell's modulus a fifth too high. The moduli are Voigt's averages, an upper bound. Neighbours are counted within 1.32 times the cation's usual distance to its three nearest anions, and their means are over the cations. The mean bond length averages each kind of bond's median. The formation energy is from the elements' crystals and molecules, whose runs had their own cutoff and k-meshes, with no correction. The electrons' responses are plain r²SCAN's. The spectrum is of independent electrons on a finer mesh, with the empty bands raised by HSE06's shift. Tauc's line is fitted where α is 30,000 to 200,000 per cm, and no gap is given where it ends well below the cells' lowest transitions. The index is at 633 nm, from ε∞ in a finite field, with that spectrum's dispersion.", "check_against_measurements": {"summary": "Against measurements on dense films and bulk glasses of oxides and oxynitrides, this method's mean error, and its root-mean-square error in a change, were: density 1% low and 5% (45 cases); Young's modulus 18% low and 21% (29 cases); index 1% high and 3% (34 cases); dielectric constant κ 3% low and 37% (76 cases); Tauc gap 13% low and 23% (31 cases, and 1 with no value). Over amorphous materials of all sorts, they were 1% high and 2% for 50 bond lengths, and 1% high and 13% for 53 coordination numbers. No formation energy or thermal conductivity was compared.", "properties": {"density": {"bar": "met", "least_change_taken_as_resolved": "12%"}, "Young's modulus": {"bar": "missed, with an error in a change of 21% (23% among films), against a bar of 11% and 64% for predicting no change", "least_change_taken_as_resolved": "26%"}, "refractive index": {"bar": "missed, with an error in a change of 4.1% among films, against a bar of 3.5% and 19% for predicting no change", "least_change_taken_as_resolved": "7%"}, "dielectric constant κ": {"bar": "missed, with an error in a change of 37% (45% among films), against a bar of 15% and 90% for predicting no change", "least_change_taken_as_resolved": "57%"}, "Tauc gap": {"bar": "missed, with an error in a change of 23%, against a bar of 9% and 39% for predicting no change", "least_change_taken_as_resolved": "26%"}, "mean bond length": {"bar": "missed, with an error in a change of 2.7% among films, against a bar of 2% and 22% for predicting no change", "least_change_taken_as_resolved": "4%"}, "mean coordination number": {"bar": "missed, with an error in a change of 13% (15% among films), against a bar of 10% and 69% for predicting no change", "least_change_taken_as_resolved": "17%"}}}, "atoms_in_the_cell": {"Al": 14, "Hf": 10, "O": 62, "Sc": 14}, "density_g_per_cm3": 5.366, "mean_coordination": 5.579, "mean_bond_length_angstrom": 2.005, "formation_energy_ev_per_atom": -3.573, "static_dielectric_constant": 14.828, "refractive_index": 1.947, "tauc_gap_ev": 5.865, "electronic_dielectric_constant": 3.697, "hse06_gap_between_levels_at_gamma_ev": 5.776, "failures": ["It gave no elastic constants. They came out unstable, which this method's noise can cause."], "structure_from_the_learned_potential": {"cubic_cell_side_angstrom": 10.556, "positions_angstrom": {"Al": [[4.419, 8.053, 0.07], [2.693, 10.407, 0.214], [3.768, 3.247, 6.119], [2.491, 2.71, 0.581], [8.973, 7.633, 7.954], [8.017, 10.423, 2.209], [10.322, 4.059, 9.726], [5.766, 8.99, 2.819], [7.03, 4.264, 9.78], [6.402, 6.448, 8.245], [0.236, 0.651, 4.151], [6.146, 9.11, 7.65], [9.708, 5.223, 1.744], [4.479, 3.395, 3.633]], "Hf": [[10.264, 1.682, 1.155], [0.954, 4.081, 3.716], [0.93, 7.468, 10.227], [3.433, 0.606, 3.065], [6.95, 7.551, 5.197], [0.376, 0.028, 8.315], [10.481, 2.875, 6.684], [7.754, 7.67, 0.178], [6.221, 2.214, 1.458], [4.79, 0.93, 8.801]], "O": [[0.234, 4.296, 8.096], [6.386, 3.224, 3.282], [6.192, 0.177, 2.085], [4.498, 1.965, 7.158], [9.871, 3.482, 2.088], [1.588, 9.27, 7.239], [6.965, 1.495, 5.512], [6.572, 4.186, 0.933], [8.969, 7.656, 4.972], [9.402, 9.328, 7.549], [10.377, 6.908, 7.007], [8.109, 1.417, 1.105], [1.762, 1.094, 1.448], [5.85, 8.057, 1.16], [4.842, 6.959, 9.283], [4.551, 9.885, 7.315], [0.314, 2.379, 4.594], [9.591, 7.66, 9.615], [10.217, 5.684, 3.391], [2.762, 6.975, 6.06], [3.026, 4.324, 7.313], [4.682, 9.862, 4.029], [3.391, 4.178, 10.509], [0.819, 2.841, 10.405], [7.427, 5.535, 4.475], [1.233, 1.552, 7.438], [7.478, 8.987, 3.436], [6.753, 0.208, 8.312], [1.41, 9.498, 9.91], [3.253, 1.422, 10.04], [8.613, 9.095, 1.22], [9.965, 10.534, 5.487], [1.887, 0.163, 4.057], [9.882, 0.626, 10.022], [9.704, 0.436, 2.779], [4.171, 1.877, 4.625], [9.214, 1.521, 7.688], [0.558, 8.532, 3.954], [2.874, 3.966, 4.577], [2.47, 6.389, 3.299], [2.204, 6.695, 8.757], [6.098, 2.129, 9.93], [8.704, 3.778, 6.119], [0.059, 5.466, 0.224], [2.017, 3.787, 2.049], [4.136, 9.612, 9.823], [2.938, 7.254, 0.722], [8.291, 6.354, 1.748], [0.558, 4.682, 5.636], [7.836, 6.553, 7.006], [7.53, 5.949, 9.674], [4.601, 5.003, 2.8], [6.842, 9.422, 6.045], [4.205, 2.305, 2.055], [0.447, 7.759, 1.563], [8.625, 3.412, 9.7], [3.332, 9.602, 1.728], [5.859, 4.663, 8.445], [5.473, 7.303, 3.786], [7.164, 8.212, 8.789], [5.505, 7.419, 6.866], [5.097, 4.249, 5.378]], "Sc": [[8.269, 0.259, 6.432], [3.098, 5.401, 1.583], [1.481, 5.684, 7.124], [9.289, 5.681, 5.558], [9.452, 7.945, 2.981], [6.574, 5.355, 2.644], [8.095, 1.396, 9.428], [2.007, 8.209, 2.681], [3.915, 5.111, 8.908], [0.192, 8.636, 5.883], [6.979, 3.494, 5.248], [3.265, 8.205, 7.542], [3.89, 6.041, 4.658], [5.25, 0.477, 5.648]]}}, "structure_relaxed_by_dft": {"cubic_cell_side_angstrom": 10.54, "positions_angstrom": {"Al": [[4.416, 8.025, 0.075], [2.693, 10.38, 0.226], [3.765, 3.227, 6.103], [2.487, 2.696, 0.577], [8.955, 7.627, 7.95], [7.998, 10.4, 2.22], [10.317, 4.045, 9.705], [5.728, 8.981, 2.813], [7.033, 4.258, 9.755], [6.398, 6.44, 8.235], [0.247, 0.676, 4.155], [6.13, 9.094, 7.637], [9.689, 5.227, 1.726], [4.486, 3.386, 3.618]], "Hf": [[10.243, 1.677, 1.166], [0.97, 4.141, 3.699], [0.934, 7.465, 10.208], [3.408, 0.616, 3.067], [6.924, 7.55, 5.181], [0.367, 0.043, 8.295], [10.485, 2.869, 6.646], [7.743, 7.667, 0.173], [6.213, 2.211, 1.452], [4.782, 0.919, 8.792]], "O": [[0.243, 4.28, 8.074], [6.381, 3.224, 3.274], [6.177, 0.169, 2.08], [4.495, 1.964, 7.154], [9.847, 3.494, 2.078], [1.576, 9.258, 7.238], [6.944, 1.502, 5.508], [6.564, 4.181, 0.92], [8.954, 7.667, 4.971], [9.378, 9.316, 7.533], [10.356, 6.902, 7.008], [8.1, 1.41, 1.117], [1.766, 1.078, 1.461], [5.842, 8.031, 1.164], [4.856, 6.922, 9.291], [4.536, 9.872, 7.314], [0.346, 2.404, 4.563], [9.581, 7.665, 9.606], [10.177, 5.711, 3.372], [2.737, 6.978, 6.03], [3.026, 4.33, 7.274], [4.663, 9.853, 4.028], [3.387, 4.161, 10.479], [0.817, 2.818, 10.387], [7.406, 5.54, 4.468], [1.252, 1.561, 7.428], [7.44, 8.965, 3.44], [6.745, 0.204, 8.297], [1.409, 9.486, 9.896], [3.254, 1.409, 10.039], [8.61, 9.075, 1.234], [9.982, 0.014, 5.51], [1.884, 0.143, 4.082], [9.867, 0.621, 10.014], [9.684, 0.434, 2.801], [4.163, 1.88, 4.618], [9.216, 1.522, 7.676], [0.562, 8.506, 3.951], [2.877, 3.957, 4.562], [2.396, 6.288, 3.296], [2.222, 6.696, 8.738], [6.092, 2.123, 9.916], [8.702, 3.778, 6.108], [0.081, 5.458, 0.216], [2.013, 3.761, 2.033], [4.136, 9.586, 9.818], [2.932, 7.232, 0.726], [8.273, 6.346, 1.732], [0.556, 4.701, 5.618], [7.82, 6.558, 6.99], [7.537, 5.942, 9.647], [4.595, 4.997, 2.791], [6.818, 9.419, 6.036], [4.201, 2.305, 2.048], [0.46, 7.747, 1.562], [8.624, 3.403, 9.695], [3.335, 9.571, 1.741], [5.872, 4.645, 8.408], [5.423, 7.299, 3.793], [7.15, 8.205, 8.774], [5.485, 7.41, 6.861], [5.089, 4.249, 5.367]], "Sc": [[8.252, 0.265, 6.419], [3.093, 5.372, 1.566], [1.469, 5.681, 7.119], [9.266, 5.685, 5.554], [9.446, 7.924, 2.977], [6.569, 5.347, 2.629], [8.088, 1.388, 9.412], [2.014, 8.163, 2.699], [3.925, 5.088, 8.875], [0.187, 8.63, 5.871], [6.97, 3.5, 5.251], [3.247, 8.197, 7.514], [3.864, 5.997, 4.664], [5.235, 0.469, 5.645]]}}, "run_times": ["melt and quench on the learned potential PET-MAD-S 1.6 (with VASP's single points, to correct its pressure), 5 runs (100 to 103 atoms): 6,026 to 8,691 s each on 4 vCPUs (AMD EPYC).", "r²SCAN+rVV10 relaxation in VASP, 6 runs (100 to 103 atoms): 343 to 873 s each on 16 vCPUs (AMD EPYC, Intel Xeon).", "r²SCAN response to a field in VASP, 4 runs (100 to 103 atoms): 1,775 to 2,508 s each on 16 vCPUs (AMD EPYC).", "r²SCAN+rVV10 force constants in VASP, 4 runs (100 to 103 atoms): 590 to 774 s each on 16 vCPUs (AMD EPYC, Intel Xeon).", "r²SCAN+rVV10 elastic constants in VASP, 5 runs (100 to 103 atoms): 808 to 1,529 s each on 16 vCPUs (AMD EPYC, Intel Xeon).", "HSE06 levels in VASP, 4 runs (100 to 103 atoms): 258 to 341 s each on 16 vCPUs (AMD EPYC).", "r²SCAN optical spectrum in VASP, 4 runs (100 to 103 atoms): 468 to 917 s each on 16 vCPUs (AMD EPYC, Intel Xeon).", "r²SCAN+rVV10 elastic constants in VASP, with no result: 798 s on 16 vCPUs (Intel Xeon).", "melt and quench on the learned potential PET-MAD-S 1.6 (103 atoms): 8,009 s on 4 vCPUs (AMD EPYC)."]}